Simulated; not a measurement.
{"formula": "Cs3Tl(SeO4)2", "space_group": "P-3m1", "property": "relaxed structure and formation energy", "method": {"name": "r²SCAN", "program": "our DFT code", "known_error": "On oxides and halides in our tests, it missed measured formation enthalpies by 0.07 eV per atom and volumes by 1% on average. Its competing phases and elements may have used any of our builds. Put on one zero, their energies agreed within 0.13 meV per atom in nine of ten, but about one magnetic run in fifty ended in another state."}, "notes": ["A learned potential took the relaxation's first steps, and DFT finished it. No distortion of lower symmetry was looked for, except any that an order of spins or orbitals brings, so the crystal may be unstable against one.", "The values with spin–orbit coupling rest on a further run, with no atom moved. All the others leave it out. In our tests on six compounds, our DFT code and VASP differed by 0.01 eV per atom on average in the coupling's effect on the formation energy.", "The hull is built from a list of measured and predicted phases of these elements, in the same method. Most of those were relaxed by a learned potential and then loosely by DFT, which in a few left the potential's cell as it was.", "Without spin–orbit coupling, which lowers free atoms of Tl, Pb, Bi and Po, the cohesive energy is too high.", "A label such as Cs1 counts that element's sites, in the structure's order.", "The formation energy is relative to bcc Cs, hcp Tl, trigonal Se and O₂ molecules.", "Our list of phases has no other structure of this formula, so none was compared.", "The gap in r²SCAN is typically 20 to 30% too narrow, by our tests.", "With spin–orbit coupling a gap in r²SCAN is usually too narrow, so it needn't be nearer the real one than the gap without."], "structure": {"cell": {"a": 6.445, "c": 8.31}, "sites": [["Cs", "1a", 0, 0, 0], ["Cs", "2d", "1/3", "2/3", 0.3255], ["Tl", "1b", 0, 0, 0.5], ["Se", "2d", "1/3", "2/3", 0.7784], ["O", "2d", "1/3", "2/3", 0.9749], ["O", "6i", 0.1943, 0.8057, 0.7073]], "relaxed_in": "r²SCAN", "before_relaxation": {"source": "a calculated one from the Alexandria database", "space_group": "P-3m1", "cell": {"a": 6.544, "c": 8.498}, "sites": [["Cs", "1a", 0, 0, 0], ["Cs", "2d", "1/3", "2/3", 0.3153], ["Tl", "1b", 0, 0, 0.5], ["Se", "2d", "1/3", "2/3", 0.7732], ["O", "2d", "1/3", "2/3", 0.9689], ["O", "6i", 0.1934, 0.8066, 0.7044]]}}, "values": {"formation_energy_eV_per_atom": -1.388, "energy_above_hull_meV_per_atom": 10, "cohesive_energy_eV_per_atom": 3.67, "band_gap_eV": 4.11, "gap_is_direct": false, "least_direct_gap_eV": 4.4, "density_g_per_cm3": 4.94, "volume_Å3_per_atom": 21.36, "magnetic_order": "none", "formation_energy_with_spin_orbit_eV_per_atom": -1.373, "band_gap_with_spin_orbit_eV": 3.93, "least_direct_gap_with_spin_orbit_eV": 4.22, "dimensions_of_bonding": 3, "is_polar": false, "nearest_neighbours_Å": {"Se–O": 1.63, "Tl–O": 2.77, "Cs–O": 2.91}, "neighbours": {"Cs1": "12 O (6 at 3.26 and 6 at 3.73 Å)", "Cs2": "10 O (1 at 2.91, 6 at 3.25 and 3 at 3.53 Å)", "Tl": "6 O at 2.77 Å [TlO₆ octahedron, angles 85 to 95°]", "Se": "4 O (1 at 1.63 and 3 at 1.66 Å) [SeO₄ tetrahedron]", "O1": "1 Se at 1.63 Å and 4 Cs (1 at 2.91 and 3 at 3.73 Å)", "O2": "1 Se at 1.66 Å, 1 Tl at 2.77 Å (Se–O–Tl 162°) and 4 Cs (2 at 3.25, 1 at 3.26 and 1 at 3.53 Å)"}, "shortest_distances_of_other_pairs_Å": {"Cs–Se": 3.76, "Cs–Tl": 3.99}, "lowest_mixture_of_other_formulas": [{"formula": "Cs2SeO4", "space_group": "Pnma", "share_of_atoms": 0.75, "formation_energy_eV_per_atom": -1.561, "structure_is_from": "the Materials Project"}, {"formula": "Tl2SeO4", "space_group": "P2_12_12_1", "share_of_atoms": 0.25, "formation_energy_eV_per_atom": -0.91, "structure_is_from": "the Materials Project"}], "energy_above_that_mixture_meV_per_atom": 10}, "notes_on_the_results": {"notes": ["Through its 6 O, Tl shares corners with 6 Se. Through its 4 O, Se shares corners with 3 Tl. That count leaves out Cs.", "No moments survive from a start with parallel spins.", "The band gap is indirect, from H to A. The least direct gap lies at A."]}, "run_times": {"relaxation_and_ground_state": ["The learned potential PET-MAD, first guess at the structure, which DFT may not use (14 atoms): 13 s on 4 vCPUs (Intel Xeon).", "Our DFT code, r²SCAN single point, 3 runs (14 atoms): from 4 s (18 k-points) to 16 s (144 k-points) on 4 vCPUs, summing to 27 s.", "Our DFT code, r²SCAN relaxation (14 atoms, 36 k-points, 5 steps): 18 s on 4 vCPUs (Intel Xeon).", "Our DFT code, r²SCAN single point with band energies, 3 runs (14 atoms, 36 k-points): from 7 s (bands at 24 k-points) to 10 s (bands at 47 k-points) on 4 vCPUs, summing to 26 s.", "Our DFT code, r²SCAN+SOC single point with band energies, 2 runs (14 atoms, 18 k-points): 7 s (with a search for the band edges over many further k-points) and 8 s (bands at 9 k-points) on 16 vCPUs (Intel Xeon).", "Together these used 9.6 vCPU-minutes."]}}